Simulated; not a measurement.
{"formula": "SnO", "space_group": "P4/nmm", "property": "relaxed structure and ground state", "method": {"name": "r²SCAN+rVV10", "program": "dft", "spin_orbit_shift_from": {"band gap": "r²SCAN+rVV10+SOC", "formation energy": "r²SCAN+rVV10+SOC"}, "in_general": "The crystal is relaxed with density functional theory in a plane-wave PAW code, using r²SCAN+rVV10, with spin. That is r²SCAN, a meta-GGA functional, with the nonlocal rVV10 term for dispersion forces. DFT starts from a learned potential's guess (PET-MAD or PET-OMat) where that lies near the starting structure, and from the starting structure too where the guess goes far. A few collinear magnetic orders are tried wherever a moment survives, and the relaxation keeps the starting symmetry unless such an order lowers it. All this is at 0 K, for perfectly ordered crystals, without zero-point energy, spin–orbit coupling or a Hubbard U."}, "values": {"volume_Å3_per_atom": 17.16, "density_g_per_cm3": 6.52, "formation_energy_eV_per_atom": -1.426, "cohesive_energy_eV_per_atom": 4.58, "band_gap_eV": 0.0, "formation_energy_with_spin_orbit_eV_per_atom": -1.414, "band_gap_with_spin_orbit_eV": 0.0, "magnetic_order": "none"}, "structure": {"origin_choice": 2, "cell": {"a": 3.794, "c": 4.767}, "sites": [["Sn", "2c", 0.25, 0.25, 0.2403], ["O", "2a", 0.75, 0.25, 0]], "relaxed_in": "r²SCAN+rVV10", "starting_structure": "a measured one from the Crystallography Open Database", "before_relaxation": {"space_group": "P4/nmm", "origin_choice": 2, "cell": {"a": 3.799, "c": 4.841}, "sites": [["Sn", "2c", 0.25, 0.25, 0.2369], ["O", "2a", 0.75, 0.25, 0]]}}, "measured": ["Measured at an unlisted temperature: a = 3.799 Å and c = 4.841 Å (Izumi, Journal of Solid State Chemistry, 1981; COD 1100021). The relaxed volume is 1.8% smaller. In the measured cell, the relaxed fractional coordinates put every atom within 0.02 Å of its measured place."], "notes_on_the_results": {"notes": ["Relaxed SnO: space group P4/nmm, 4 atoms in the primitive cell, 17.16 Å³ per atom, 6.52 g/cm³", "Neighbours: Sn has 4 O at 2.22 Å [SnO₄, all to one side, with angles of 74 and 118°]. O has 4 Sn at 2.22 Å. The shortest Sn–Sn distance is 3.53 Å.", "The strongest bonds, judged by their lengths, form layers, and the shortest contact between those is Sn–Sn at 3.65 Å.", "Formation energy: −1.426 eV per atom, from grey Sn (space group Fd-3m) and O₂ molecules.", "Magnetism: no moments survive from a start with parallel spins.", "Band gap (r²SCAN+rVV10): none, or under 0.05 eV, as the valence and conduction bands touch or nearly do. They are at most 0.02 eV apart, and the search goes no further. The density of states at the Fermi level, averaged over about 0.1 eV, is under 0.02 per eV per atom.", "Band gap in r²SCAN+rVV10, with spin–orbit coupling: none, or at most 0.02 eV. Without it there is none, or at most 0.02 eV. The coupling hardly changes the density of states at the Fermi level.", "In r²SCAN+rVV10 the coupling raises the formation energy by 0.012 eV per atom, to −1.414."]}, "run_times": {"this_calculation": ["r²SCAN+rVV10 single point, 3 runs (4 atoms): from 5 s (108 k-points, spin-polarised) to 5 s (192 k-points, light settings) on 4 vCPUs (Intel Xeon), summing to 15 s.", "r²SCAN+rVV10 relaxation, 3 runs (4 atoms): from 7 s (256 k-points, 7 steps) to 10 s (588 k-points, 2 steps) on 4 vCPUs (Intel Xeon), summing to 27 s.", "r²SCAN+rVV10 single point with band energies, 2 runs (4 atoms, 320 k-points): 5 s (bands at 12 k-points) and 6 s (bands at 175 k-points) on 4 vCPUs (Intel Xeon).", "r²SCAN+rVV10 single point with band energies (4 atoms, 320 k-points, bands at 899 k-points): 4 s on 16 vCPUs (Intel Xeon).", "r²SCAN+rVV10 single point with density of states (4 atoms, 1,944 k-points): 13 s on 4 vCPUs (Intel Xeon).", "r²SCAN+rVV10+SOC single point with density of states (4 atoms, 1,944 k-points): 22 s on 16 vCPUs (Intel Xeon).", "r²SCAN+rVV10+SOC single point with band energies (4 atoms, 1,944 k-points, bands at 12 k-points): 10 s on 16 vCPUs (Intel Xeon).", "Together these used 14 vCPU-minutes."]}}